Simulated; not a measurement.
{"material": "Si₀.₄₆₈₇₅Ge₀.₅₃₁₂₅/Ge on Ge(110)", "family": "junctions of silicon, germanium and tin", "design": {"substrate": "Ge", "face": "110", "first": "Si0.46875Ge0.53125", "second": "Ge"}, "junction": "Si₀.₄₆₈₇₅Ge₀.₅₃₁₂₅/Ge on Ge(110)", "substrate": "Ge", "face": "110", "method": "VASP. Each layer is strained to the substrate's lattice and relaxed in r²SCAN+rVV10. Its band edges are HSE06's, plus the shift that spin–orbit coupling gives the valence edge in r²SCAN. A superlattice of the two, relaxed in r²SCAN, lines them up. An alloy's conduction edge is the centre of its lowest unfolded valley. Its valence edge comes from the centre of its cell's three top levels, split again by the standard three-band formula, with its parents' calculated splitting under this strain and the cell's own strength of spin–orbit coupling.", "check_against_measurements": {"summary": "Against 19 measured junctions on (001), the barrier for holes missed by 0.10 eV on average, which passed narrowly. Most were measured by only one laboratory each, 17 have pure silicon as one side, and only three differ in tin, by up to 10%. The four barriers for electrons all join silicon to alloys with at most 35% germanium, so those in germanium-rich or tin alloys are unchecked, as are junctions of germanium with its tin alloys, the (110) face and the gaps.", "properties": {"barrier for holes": {"bar": "met", "least_change_taken_as_resolved": "0.2 eV"}, "barrier for electrons": {"bar": "missed, with only four measured junctions against the six needed, though those were 0.05 eV off on average", "least_change_taken_as_resolved": "0.2 eV"}}}, "limits": "The atoms are at rest and the interfaces abrupt. Each layer is taken as coherent and uniform, whether or not it could be grown so. This method's gaps are mostly too small, by up to about 0.3 eV in cubic III–V compounds, 0.5 in cubic II–VI ones and 0.9 in ZnO, so it can close a narrow gap that is really open. Against the centre of the top levels in cells of 256 atoms, in r²SCAN without spin–orbit coupling, an alloy's valence edge was mostly within 0.04 eV, but up to 0.12 too low in alloys of very unlike anions, whose highest, partly localised level lay up to 0.18 above it. The small cell also mixes the valleys, so the conduction edge can lie 0.3 eV above the cell's lowest level, and is then uncertain by about 0.1.", "definition": "A barrier is the step in energy that a carrier meets in passing from the first layer into the second, as the mean of the superlattice's two interfaces. For electrons it is the second layer's conduction edge less the first's, and for holes the first layer's valence edge less the second's.", "barriers_eV": {"HSE06": {"electrons": 0.116, "holes": -0.225}, "HSE06 with spin–orbit coupling": {"electrons": 0.116, "holes": -0.298}}, "alignment_as_calculated": "of type II, with electrons in the first layer and holes in the second, whose edges lie 0.60 eV apart, though its smaller barrier is near enough to zero for the method's error to change the type", "first_layer": {"material": "Si0.46875Ge0.53125", "cell": "one special quasirandom structure of 32 atoms", "unstrained_a_by_Vegards_law_A": 5.548, "mean_strain_in_plane_percent": 1.84, "strain_along_growth_axis_percent": -0.94, "mean_tensile_stress_in_plane_GPa": 3.8, "mean_bond_lengths_A": {"Ge–Ge": 2.464, "Si–Ge": 2.421, "Si–Si": 2.384}, "band_gap_eV": {"HSE06": 0.92, "HSE06 with spin–orbit coupling": 0.897}, "HSE06_valleys_above_conduction_edge_eV": {"Δ": [0.0, 0.0, 0.04], "X": [0.14, 0.13, 0.06], "L": [0.1, 0.11, 0.38, 0.39], "Γ": [0.96]}, "splitting_of_top_two_valence_bands_from_its_parents_under_this_strain_eV": 0.186, "small_cells_own_highest_level_above_the_valence_edge_eV": 0.012, "structure_before_relaxing": {"cell_A": [[7.99, 0.0, 0.0], [0.0, 11.3, 0.0], [0.0, 0.0, 7.761]], "symbols": ["Ge", "Ge", "Ge", "Ge", "Ge", "Si", "Si", "Si", "Si", "Si", "Si", "Ge", "Si", "Ge", "Si", "Si", "Ge", "Si", "Ge", "Ge", "Ge", "Ge", "Ge", "Si", "Si", "Ge", "Ge", "Ge", "Si", "Si", "Ge", "Si"], "positions_A": [[0.0, 0.0, 0.97], [0.0, 1.412, 2.91], [1.998, 2.825, 2.91], [1.998, 4.238, 0.97], [0.0, 0.0, 4.85], [0.0, 1.412, 6.791], [1.998, 2.825, 6.791], [1.998, 4.238, 4.85], [0.0, 5.65, 0.97], [0.0, 7.062, 2.91], [1.998, 8.475, 2.91], [1.998, 9.888, 0.97], [0.0, 5.65, 4.85], [0.0, 7.062, 6.791], [1.998, 8.475, 6.791], [1.998, 9.888, 4.85], [3.995, 0.0, 0.97], [3.995, 1.412, 2.91], [5.993, 2.825, 2.91], [5.993, 4.238, 0.97], [3.995, 0.0, 4.85], [3.995, 1.412, 6.791], [5.993, 2.825, 6.791], [5.993, 4.238, 4.85], [3.995, 5.65, 0.97], [3.995, 7.062, 2.91], [5.993, 8.475, 2.91], [5.993, 9.888, 0.97], [3.995, 5.65, 4.85], [3.995, 7.062, 6.791], [5.993, 8.475, 6.791], [5.993, 9.888, 4.85]]}, "structure_after_relaxing": {"cell_A": [[7.99, 0.0, 0.0], [0.0, 11.3, 0.0], [0.0, 0.0, 7.772]], "symbols": ["Ge", "Ge", "Ge", "Ge", "Ge", "Si", "Si", "Si", "Si", "Si", "Si", "Ge", "Si", "Ge", "Si", "Si", "Ge", "Si", "Ge", "Ge", "Ge", "Ge", "Ge", "Si", "Si", "Ge", "Ge", "Ge", "Si", "Si", "Ge", "Si"], "positions_A": [[0.014, 0.016, 0.936], [0.004, 1.428, 2.932], [2.029, 2.837, 2.946], [1.997, 4.268, 0.945], [0.012, -0.046, 4.892], [0.031, 1.448, 6.781], [1.968, 2.84, 6.769], [1.997, 4.266, 4.882], [0.013, 5.675, 0.996], [0.032, 7.043, 2.931], [1.969, 8.442, 2.945], [1.998, 9.841, 0.972], [0.011, 5.62, 4.834], [0.027, 7.051, 6.786], [2.026, 8.443, 6.771], [1.998, 9.839, 4.858], [3.982, 0.016, 0.997], [3.99, 1.425, 2.932], [5.96, 2.84, 2.946], [5.992, 4.305, 0.971], [3.984, -0.046, 4.831], [3.964, 1.451, 6.782], [6.025, 2.84, 6.77], [5.992, 4.298, 4.859], [3.982, 5.675, 0.94], [3.964, 7.044, 2.931], [6.025, 8.444, 2.946], [5.993, 9.895, 0.967], [3.983, 5.62, 4.891], [3.967, 7.049, 6.785], [5.961, 8.443, 6.77], [5.993, 9.888, 4.862]]}}, "second_layer": {"material": "Ge", "cell": "four atoms", "unstrained_a_by_Vegards_law_A": 5.65, "mean_strain_in_plane_percent": 0.0, "strain_along_growth_axis_percent": -0.0, "mean_tensile_stress_in_plane_GPa": -0.1, "mean_bond_lengths_A": {"Ge–Ge": 2.447}, "band_gap_eV": {"HSE06": 0.812, "HSE06 with spin–orbit coupling": 0.716}, "HSE06_valleys_above_conduction_edge_eV": {"L": [-0.0, -0.0, 0.0, 0.0], "Γ": [0.09], "Δ": [0.24, 0.24, 0.24], "X": [0.44, 0.44, 0.44]}, "r2SCAN_splitting_of_top_two_valence_bands_eV": 0.0, "structure_before_relaxing": {"cell_A": [[3.995, 0.0, 0.0], [0.0, 5.65, 0.0], [0.0, 0.0, 3.995]], "symbols": ["Ge", "Ge", "Ge", "Ge"], "positions_A": [[0.0, 0.0, 0.999], [0.0, 1.412, 2.996], [1.998, 2.825, 2.996], [1.998, 4.238, 0.999]]}, "structure_after_relaxing": {"cell_A": [[3.995, 0.0, 0.0], [0.0, 5.65, 0.0], [0.0, 0.0, 3.995]], "symbols": ["Ge", "Ge", "Ge", "Ge"], "positions_A": [[0.0, 0.0, 0.999], [0.0, 1.412, 2.996], [1.998, 2.825, 2.996], [1.998, 4.238, 0.999]]}}, "superlattice_before_relaxing": {"cell_A": [[7.99, 0.0, 0.0], [0.0, 11.3, 0.0], [0.0, 0.0, 31.525]], "symbols": ["Ge", "Ge", "Ge", "Ge", "Ge", "Si", "Si", "Si", "Si", "Si", "Si", "Ge", "Si", "Ge", "Si", "Si", "Ge", "Si", "Ge", "Ge", "Ge", "Ge", "Ge", "Si", "Si", "Ge", "Ge", "Ge", "Si", "Si", "Ge", "Si", "Ge", "Ge", "Ge", "Ge", "Ge", "Si", "Si", "Si", "Si", "Si", "Si", "Ge", "Si", "Ge", "Si", "Si", "Ge", "Si", "Ge", "Ge", "Ge", "Ge", "Ge", "Si", "Si", "Ge", "Ge", "Ge", "Si", "Si", "Ge", "Si", "Ge", "Ge", "Ge", "Ge", "Ge", "Ge", "Ge", "Ge", "Ge", "Ge", "Ge", "Ge", "Ge", "Ge", "Ge", "Ge", "Ge", "Ge", "Ge", "Ge", "Ge", "Ge", "Ge", "Ge", "Ge", "Ge", "Ge", "Ge", "Ge", "Ge", "Ge", "Ge", "Ge", "Ge", "Ge", "Ge", "Ge", "Ge", "Ge", "Ge", "Ge", "Ge", "Ge", "Ge", "Ge", "Ge", "Ge", "Ge", "Ge", "Ge", "Ge", "Ge", "Ge", "Ge", "Ge", "Ge", "Ge", "Ge", "Ge", "Ge", "Ge", "Ge", "Ge", "Ge"], "positions_A": [[0.014, 0.016, 0.936], [0.004, 1.428, 2.932], [2.029, 2.837, 2.946], [1.997, 4.268, 0.945], [0.012, 11.254, 4.892], [0.031, 1.448, 6.781], [1.968, 2.84, 6.769], [1.997, 4.266, 4.882], [0.013, 5.675, 0.996], [0.032, 7.043, 2.931], [1.969, 8.442, 2.945], [1.998, 9.841, 0.972], [0.011, 5.62, 4.834], [0.027, 7.051, 6.786], [2.026, 8.443, 6.771], [1.998, 9.839, 4.858], [3.982, 0.016, 0.997], [3.99, 1.425, 2.932], [5.96, 2.84, 2.946], [5.992, 4.305, 0.971], [3.984, 11.254, 4.831], [3.964, 1.451, 6.782], [6.025, 2.84, 6.77], [5.992, 4.298, 4.859], [3.982, 5.675, 0.94], [3.964, 7.044, 2.931], [6.025, 8.444, 2.946], [5.993, 9.895, 0.967], [3.983, 5.62, 4.891], [3.967, 7.049, 6.785], [5.961, 8.443, 6.77], [5.993, 9.888, 4.862], [0.014, 0.016, 8.709], [0.004, 1.428, 10.704], [2.029, 2.837, 10.718], [1.997, 4.268, 8.717], [0.012, 11.254, 12.665], [0.031, 1.448, 14.554], [1.968, 2.84, 14.541], [1.997, 4.266, 12.655], [0.013, 5.675, 8.769], [0.032, 7.043, 10.704], [1.969, 8.442, 10.717], [1.998, 9.841, 8.744], [0.011, 5.62, 12.606], [0.027, 7.051, 14.558], [2.026, 8.443, 14.543], [1.998, 9.839, 12.63], [3.982, 0.016, 8.77], [3.99, 1.425, 10.705], [5.96, 2.84, 10.718], [5.992, 4.305, 8.743], [3.984, 11.254, 12.603], [3.964, 1.451, 14.554], [6.025, 2.84, 14.542], [5.992, 4.298, 12.631], [3.982, 5.675, 8.712], [3.964, 7.044, 10.703], [6.025, 8.444, 10.718], [5.993, 9.895, 8.739], [3.983, 5.62, 12.664], [3.967, 7.049, 14.557], [5.961, 8.443, 14.542], [5.993, 9.888, 12.635], [7.99, 0.0, 16.543], [7.99, 1.412, 18.541], [1.998, 2.825, 18.541], [1.998, 4.238, 16.543], [7.99, 0.0, 20.539], [7.99, 1.412, 22.536], [1.998, 2.825, 22.536], [1.998, 4.238, 20.539], [7.99, 0.0, 24.534], [7.99, 1.412, 26.531], [1.998, 2.825, 26.531], [1.998, 4.238, 24.534], [7.99, 0.0, 28.529], [7.99, 1.412, 30.526], [1.998, 2.825, 30.526], [1.998, 4.238, 28.529], [7.99, 5.65, 16.543], [7.99, 7.062, 18.541], [1.998, 8.475, 18.541], [1.998, 9.888, 16.543], [7.99, 5.65, 20.539], [7.99, 7.062, 22.536], [1.998, 8.475, 22.536], [1.998, 9.888, 20.539], [7.99, 5.65, 24.534], [7.99, 7.062, 26.531], [1.998, 8.475, 26.531], [1.998, 9.888, 24.534], [7.99, 5.65, 28.529], [7.99, 7.062, 30.526], [1.998, 8.475, 30.526], [1.998, 9.888, 28.529], [3.995, 0.0, 16.543], [3.995, 1.412, 18.541], [5.993, 2.825, 18.541], [5.993, 4.238, 16.543], [3.995, 0.0, 20.539], [3.995, 1.412, 22.536], [5.993, 2.825, 22.536], [5.993, 4.238, 20.539], [3.995, 0.0, 24.534], [3.995, 1.412, 26.531], [5.993, 2.825, 26.531], [5.993, 4.238, 24.534], [3.995, 0.0, 28.529], [3.995, 1.412, 30.526], [5.993, 2.825, 30.526], [5.993, 4.238, 28.529], [3.995, 5.65, 16.543], [3.995, 7.062, 18.541], [5.993, 8.475, 18.541], [5.993, 9.888, 16.543], [3.995, 5.65, 20.539], [3.995, 7.062, 22.536], [5.993, 8.475, 22.536], [5.993, 9.888, 20.539], [3.995, 5.65, 24.534], [3.995, 7.062, 26.531], [5.993, 8.475, 26.531], [5.993, 9.888, 24.534], [3.995, 5.65, 28.529], [3.995, 7.062, 30.526], [5.993, 8.475, 30.526], [5.993, 9.888, 28.529]]}, "superlattice_after_relaxing": {"cell_A": [[7.99, 0.0, 0.0], [0.0, 11.3, 0.0], [0.0, 0.0, 31.525]], "symbols": ["Ge", "Ge", "Ge", "Ge", "Ge", "Si", "Si", "Si", "Si", "Si", "Si", "Ge", "Si", "Ge", "Si", "Si", "Ge", "Si", "Ge", "Ge", "Ge", "Ge", "Ge", "Si", "Si", "Ge", "Ge", "Ge", "Si", "Si", "Ge", "Si", "Ge", "Ge", "Ge", "Ge", "Ge", "Si", "Si", "Si", "Si", "Si", "Si", "Ge", "Si", "Ge", "Si", "Si", "Ge", "Si", "Ge", "Ge", "Ge", "Ge", "Ge", "Si", "Si", "Ge", "Ge", "Ge", "Si", "Si", "Ge", "Si", "Ge", "Ge", "Ge", "Ge", "Ge", "Ge", "Ge", "Ge", "Ge", "Ge", "Ge", "Ge", "Ge", "Ge", "Ge", "Ge", "Ge", "Ge", "Ge", "Ge", "Ge", "Ge", "Ge", "Ge", "Ge", "Ge", "Ge", "Ge", "Ge", "Ge", "Ge", "Ge", "Ge", "Ge", "Ge", "Ge", "Ge", "Ge", "Ge", "Ge", "Ge", "Ge", "Ge", "Ge", "Ge", "Ge", "Ge", "Ge", "Ge", "Ge", "Ge", "Ge", "Ge", "Ge", "Ge", "Ge", "Ge", "Ge", "Ge", "Ge", "Ge", "Ge", "Ge", "Ge"], "positions_A": [[0.005, -0.003, 0.975], [0.002, 1.433, 2.948], [2.029, 2.837, 2.961], [1.999, 4.292, 0.979], [0.013, 11.252, 4.905], [0.032, 1.447, 6.793], [1.968, 2.838, 6.781], [1.997, 4.265, 4.897], [0.005, 5.674, 1.012], [0.03, 7.041, 2.945], [1.969, 8.434, 2.969], [1.997, 9.862, 1.025], [0.012, 5.617, 4.844], [0.028, 7.05, 6.791], [2.027, 8.44, 6.783], [1.998, 9.836, 4.874], [3.989, 0.011, 1.006], [3.992, 1.429, 2.937], [5.961, 2.839, 2.96], [5.992, 4.3, 0.984], [3.984, 11.252, 4.834], [3.964, 1.449, 6.787], [6.026, 2.838, 6.778], [5.992, 4.3, 4.87], [3.991, 5.663, 0.982], [3.965, 7.043, 2.956], [6.024, 8.435, 2.961], [5.992, 9.886, 0.986], [3.983, 5.617, 4.909], [3.967, 7.048, 6.797], [5.96, 8.442, 6.778], [5.993, 9.888, 4.871], [0.015, 0.015, 8.72], [0.004, 1.43, 10.716], [2.03, 2.839, 10.729], [1.997, 4.269, 8.726], [0.013, 11.249, 12.672], [0.03, 1.439, 14.564], [1.968, 2.824, 14.545], [1.997, 4.266, 12.667], [0.013, 5.673, 8.769], [0.033, 7.039, 10.7], [1.968, 8.436, 10.718], [1.998, 9.84, 8.752], [0.012, 5.617, 12.599], [0.028, 7.067, 14.526], [2.027, 8.447, 14.531], [1.998, 9.838, 12.623], [3.982, 0.015, 8.775], [3.99, 1.427, 10.709], [5.96, 2.842, 10.728], [5.992, 4.305, 8.75], [3.984, 11.248, 12.601], [3.965, 1.443, 14.551], [6.024, 2.823, 14.54], [5.992, 4.3, 12.642], [3.982, 5.673, 8.718], [3.964, 7.041, 10.706], [6.026, 8.438, 10.725], [5.994, 9.893, 8.749], [3.983, 5.619, 12.665], [3.967, 7.064, 14.539], [5.962, 8.447, 14.546], [5.994, 9.889, 12.638], [8.001, 0.018, 16.503], [7.992, 1.407, 18.524], [1.998, 2.826, 18.527], [1.996, 4.215, 16.51], [7.989, 0.001, 20.525], [7.99, 1.414, 22.524], [1.997, 2.829, 22.523], [1.997, 4.24, 20.523], [7.991, 0.001, 24.521], [7.99, 1.41, 26.52], [1.997, 2.825, 26.522], [1.997, 4.238, 24.524], [7.989, 0.004, 28.523], [7.992, 1.424, 30.516], [1.997, 2.845, 30.523], [1.997, 4.24, 28.516], [7.999, 5.652, 16.529], [7.992, 7.065, 18.527], [1.997, 8.482, 18.515], [1.999, 9.864, 16.488], [7.989, 5.654, 20.528], [7.99, 7.062, 22.531], [1.997, 8.476, 22.524], [1.998, 9.888, 20.521], [7.991, 5.653, 24.534], [7.99, 7.066, 26.537], [1.998, 8.48, 26.532], [1.998, 9.887, 24.526], [7.989, 5.653, 28.538], [7.99, 7.045, 30.559], [1.999, 8.467, 30.537], [1.998, 9.887, 28.538], [3.986, 0.005, 16.533], [3.992, 1.408, 18.536], [5.991, 2.827, 18.528], [5.992, 4.246, 16.532], [3.996, 0.001, 20.534], [3.995, 1.414, 22.531], [5.992, 2.828, 22.528], [5.993, 4.237, 20.527], [3.994, 0.001, 24.528], [3.995, 1.411, 26.528], [5.993, 2.824, 26.523], [5.993, 4.239, 24.527], [3.996, 0.006, 28.532], [3.993, 1.423, 30.53], [5.994, 2.845, 30.529], [5.993, 4.236, 28.519], [3.984, 5.663, 16.499], [3.993, 7.063, 18.513], [5.994, 8.483, 18.524], [5.994, 9.897, 16.523], [3.996, 5.654, 20.519], [3.995, 7.062, 22.524], [5.993, 8.475, 22.528], [5.992, 9.886, 20.529], [3.994, 5.653, 24.527], [3.995, 7.065, 26.529], [5.992, 8.48, 26.525], [5.992, 9.888, 24.524], [3.996, 5.651, 28.528], [3.995, 7.045, 30.545], [5.991, 8.467, 30.522], [5.992, 9.885, 28.527]]}, "run_times": ["r²SCAN+rVV10 relaxation of a strained layer in VASP, 2 runs (4 to 32 atoms): 65 to 935 s each on 16 vCPUs (Intel Xeon).", "r²SCAN and HSE06 levels of a strained layer in VASP, 2 runs (4 to 32 atoms): 246 to 2,110 s each on 16 vCPUs (Intel Xeon).", "r²SCAN levels of a strained layer, without and with spin–orbit coupling, in VASP, 2 runs (4 to 32 atoms): 62 to 827 s each on 16 vCPUs (Intel Xeon).", "r²SCAN relaxation of the superlattice in VASP, 2 runs (128 atoms): 6,124 to 6,691 s each on 60 vCPUs (AMD EPYC)."]}